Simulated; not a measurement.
{"formula": "Ca2GeO4", "space_group": "I4/mmm", "property": "point defect", "of": {"defect": "interstitial H"}, "method": {"name": "r²SCAN supercell at one k-point, searched from several starting structures in PBEsol, corrected for its size, and set against HSE06's band edges", "program": "VASP 6.6.1, with our DFT code for the band edges and the permittivity, and pydefect 0.10.1 for the correction", "known_error": "Hydrogen's levels were 0.07 eV from measured ones on average in eight semiconductors, though in wide gaps it came out deep where a shallow state is also seen; formation energies were 0.5 eV off for Schottky and Frenkel pairs, nearly all in halides, and a like calculation of neutral oxygen vacancies was 0.8 eV off."}, "notes": ["Charges from +1 to −1 were calculated, in a supercell of 63 atoms whose images lie 9.8 Å apart. There, at one mean-value k-point, away from Γ, VASP relaxed twelve defect structures with PBEsol, and then, with r²SCAN, the best at each charge that the defect held. A relaxation stops, often at its first step in the second functional, once it is predicted to gain under 4 meV more in the first or 8 meV in the second, and that gain is counted. One that runs out of steps may have up to 50 meV left. The size correction (after Kumagai and Oba) uses a static permittivity of 12 to 25 by axis.", "Only its likeliest places were calculated, so a lower one may have been missed. Only the nearest neighbours are listed, so longer bonds may be left out. HSE06 often makes so wide a gap too narrow, by a few tenths of an eV or, in the widest, by over 2 eV, so levels may lie further from one edge or both than is given, and one just inside the true gap may be missed. The edges' error also passes into the formation energies of charged states, and of those with a shallow or localised carrier.", "The remaining notes are on the crystal's structure and ground state.", "A real form can lie above another if it is made at high pressure or temperature. DFT can also misrank two forms, as r²SCAN puts rutile above anatase, and hcp Co above bcc.", "The gap in r²SCAN is typically 20 to 30% too narrow, by our tests."], "caution": "Some of these results are doubtful; see the notes after them.", "structure": {"cell": {"a": 3.73, "c": 11.706}, "sites": [["Ca", "4e", 0, 0, 0.3543], ["Ge", "2a", 0, 0, 0], ["O", "4c", 0, 0.5, 0], ["O", "4e", 0, 0, 0.1614]], "relaxed_in": "r²SCAN", "starting_structure": "a calculated one from the Materials Project"}, "values": {"host_band_gap_eV": 5.08, "stable_charges": [1, -1], "transition_levels": [{"charges": "+1/-1", "above_valence_band_eV": 3.47, "below_conduction_band_eV": 1.61}], "formation_energy_with_fermi_level_at_valence_band_top_eV": {"+1": -1.3, "-1": 5.65}, "formation_energy_with_fermi_level_in_mid_gap_eV": 1.24, "growth_for_these_energies": {"favours_the_defect": "most", "chemical_potentials_from_elements_at_0_K_eV": {"H": -0.71}, "in_equilibrium_with": ["H₂ gas at 1000 K and 1 bar"]}}, "ground_state": {"method": "r²SCAN", "program": "our DFT code", "energy_above_hull_meV_per_atom": 99, "magnetic_order": "none"}, "notes_on_the_results": {"notes": ["Aligned by the mean electrostatic potential, HSE06's valence-band top lies 0.77 eV below r²SCAN's, and its conduction-band bottom 0.31 eV above r²SCAN's, whose gap is 4.01 eV with the supercell's settings. Unless it is said below, a deep level stays put while those edges move, so its depth changes by that edge's shift.", "The level (+1/−1) takes more than one electron at once (negative U), and there the charge 0 lies 0.72 eV higher with its electron self-trapped (and its self-interaction taken out).", "At a charge of +1, it has 1 O at 0.96 Å. At a charge of −1, it has 4 Ca at 2.18 Å and 4 O at 2.47 Å.", "These further numbers aren't settled. The distortion that traps the electron costs 3.06 eV, so that its light would peak at 1.13 eV.", "With the Fermi level at the valence-band top, the formation energy is 2.90 eV at a charge of 0. By these runs that charge is never stable.", "H₂ is taken as no richer than at 1000 K and 1 bar, and all else is at 0 K. Steam and hydrogen's other gaseous compounds are counted only as solids at 0 K, so in a crystal that hydrogen reduces easily the true formation energy is higher. With the Fermi level less than 1.30 eV above the valence-band top its energy is below zero, so it would form until it had pushed the Fermi level back.", "The remaining notes are on the crystal's structure and ground state.", "The crystal lies 99 meV per atom above another structure of this formula, a measured one (COD 2104154) in space group Pnma."]}, "run_times": {"this_property": ["Our DFT code, r²SCAN single point (7 atoms, 100 k-points): 5 s on 4 vCPUs (AMD EPYC).", "Our DFT code, HSE06 single point with band energies (7 atoms, 75 k-points, bands at 3 k-points): 16 s on 16 vCPUs (AMD EPYC).", "Our DFT code, r²SCAN single point with band energies (7 atoms, 243 k-points, bands at 4 k-points): 4 s on 4 vCPUs (AMD EPYC).", "Our DFT code, r²SCAN DFPT Γ-point phonons, permittivity and Born charges with their ground state (7 atoms, 100 k-points, further k-points of its own for the field's response): 20 s on 4 vCPUs (AMD EPYC).", "pydefect, finite-size charge corrections, 18 runs: 2 to 3 s each on 4 vCPUs (AMD EPYC), summing to 48 s.", "Its runs, timed or not, include those on the perfect crystal, and any on an element, but not those behind its hull of competing phases."]}}